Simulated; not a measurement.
{"formula": "B4C", "space_group": "P1", "property": "magnetic moments under pressure", "method": {"name": "r²SCAN, from cells of slightly less and more volume with the shape and atoms relaxed, at 0 K", "program": "dft", "known_error": "In our tests of r²SCAN on three strongly magnetic metals, the net moment's fall with pressure was within 12% of the measured one in two of them, but three times too small in YFe₂, and in 29 crystals whose d ln m/d ln V was 1 or more, another meta-GGA found no magnetic order in half, and typically differed by a factor of two in the rest."}, "notes": ["The remaining notes are on the crystal's structure and ground state.", "r²SCAN can give a metal moments that are too large, or that the real one lacks, and can choose the wrong order."], "caution": "Some of these results are doubtful; see the notes after them.", "values": {"log_moment_slope_with_log_volume": null, "hydrostatic_bulk_modulus_GPa": 222}, "measured": ["Measured on B4C (R-3m): bulk modulus 248 GPa.", "Measured on B4C (R-3m): bulk modulus 255 GPa."], "structure": {"cell": {"a": 5.1, "b": 5.1, "c": 22.317, "alpha": 92.89, "beta": 94.82, "gamma": 114.35}, "sites": [["B", "1a", 0, 0, 0], ["B", "1a", 0.0005, 0.0874, 0.2379], ["B", "1a", 0.0348, 0.7551, 0.4599], ["B", "1a", 0.0541, 0.7188, 0.9605], ["B", "1a", 0.0544, 0.8056, 0.199], ["B", "1a", 0.0598, 0.1357, 0.8661], ["B", "1a", 0.0964, 0.7565, 0.0408], ["B", "1a", 0.1036, 0.955, 0.395], ["B", "1a", 0.1089, 0.2864, 0.3962], ["B", "1a", 0.1613, 0.4477, 0.7581], ["B", "1a", 0.1807, 0.4823, 0.3317], ["B", "1a", 0.1851, 0.4127, 0.5968], ["B", "1a", 0.1959, 0.0699, 0.9327], ["B", "1a", 0.2039, 0.4829, 0.8387], ["B", "1a", 0.2373, 0.1294, 0.5574], ["B", "1a", 0.245, 0.5517, 0.4635], ["B", "1a", 0.2611, 0.1342, 0.0639], ["B", "1a", 0.2824, 0.167, 0.6377], ["B", "1a", 0.3317, 0.3316, 0.0002], ["B", "1a", 0.338, 0.6643, 0.001], ["B", "1a", 0.3449, 0.8595, 0.3548], ["B", "1a", 0.3786, 0.4806, 0.5298], ["B", "1a", 0.386, 0.8115, 0.1971], ["B", "1a", 0.3867, 0.9006, 0.4353], ["B", "1a", 0.4032, 0.8627, 0.936], ["B", "1a", 0.442, 0.5303, 0.1576], ["B", "1a", 0.4415, 0.6189, 0.3961], ["B", "1a", 0.447, 0.5465, 0.6611], ["B", "1a", 0.4817, 0.5686, 0.2379], ["B", "1a", 0.5216, 0.0619, 0.5974], ["B", "1a", 0.5728, 0.2383, 0.9605], ["B", "1a", 0.5738, 0.2105, 0.7984], ["B", "1a", 0.5844, 0.8762, 0.1293], ["B", "1a", 0.5871, 0.2732, 0.5329], ["B", "1a", 0.6158, 0.2757, 0.0408], ["B", "1a", 0.6388, 0.9312, 0.7583], ["B", "1a", 0.6472, 0.9451, 0.2611], ["B", "1a", 0.6569, 0.338, 0.6639], ["B", "1a", 0.668, 0.9943, 0.0008], ["B", "1a", 0.6814, 0.9661, 0.8386], ["B", "1a", 0.7169, 0.1423, 0.1971], ["B", "1a", 0.7247, 0.4759, 0.199], ["B", "1a", 0.7534, 0.6514, 0.5573], ["B", "1a", 0.7712, 0.6224, 0.3948], ["B", "1a", 0.7837, 0.2793, 0.7319], ["B", "1a", 0.7958, 0.6702, 0.1348], ["B", "1a", 0.799, 0.6897, 0.6379], ["B", "1a", 0.8268, 0.3413, 0.3548], ["B", "1a", 0.8489, 0.3413, 0.8629], ["B", "1a", 0.8526, 0.4065, 0.5975], ["B", "1a", 0.866, 0.3806, 0.4353], ["B", "1a", 0.9185, 0.5416, 0.7983], ["B", "1a", 0.9258, 0.8751, 0.7991], ["B", "1a", 0.9585, 0.0468, 0.1576], ["B", "1a", 0.9705, 0.6877, 0.3269], ["B", "1a", 0.9949, 0.0723, 0.7348], ["C", "1a", 0.0495, 0.9587, 0.6735], ["C", "1a", 0.2003, 0.2547, 0.1238], ["C", "1a", 0.2448, 0.3596, 0.2732], ["C", "1a", 0.2453, 0.2063, 0.7988], ["C", "1a", 0.3949, 0.6623, 0.7224], ["C", "1a", 0.4503, 0.753, 0.8739], ["C", "1a", 0.4617, 0.9337, 0.0642], ["C", "1a", 0.5172, 0.733, 0.597], ["C", "1a", 0.5876, 0.065, 0.3213], ["C", "1a", 0.6292, 0.172, 0.4696], ["C", "1a", 0.8102, 0.4474, 0.926], ["C", "1a", 0.8474, 0.746, 0.2621], ["C", "1a", 0.8637, 0.5442, 0.0766], ["C", "1a", 0.9903, 0.8614, 0.5222]], "relaxed_in": "r²SCAN", "starting_structure": "a calculated one from the Alexandria database"}, "ground_state": {"method": "r²SCAN", "program": "dft", "energy_above_hull_meV_per_atom": 103, "magnetic_order": "ferromagnetic", "kind_of_order_is_decided_in_this_method": false}, "notes_on_the_results": {"notes": ["With 2% less and more volume (steps of 0.02 in ln V), and the shape and atoms relaxed, in the same magnetic order, the pressure changes by +4.58 and −4.31 GPa, which is a bulk modulus of 222 GPa. Each 1% of volume changes a by 0.39%, b by 0.38% and c by 0.29%, and the angles too.", "The moments are too weak for a slope, at 0.039 μB per atom. From the squeezed cell to the stretched one, the integral of the spin density's size is 0.037, 0.039 and 0.040 μB per atom.", "Its elastic constants didn't settle whether the structure is mechanically stable, and these results are for it with its symmetry kept.", "The remaining notes are on the crystal's structure and ground state.", "The crystal lies 103 meV per atom above another structure of this formula, one from the Materials Project in space group Cm.", "The magnetic order is undecided, since a rougher run with opposed spins, which are slight within the atomic spheres, ended near or below parallel spins and wasn't followed up."]}, "run_times": {"this_property": ["r²SCAN relaxation in a fixed cell, 9 runs (70 atoms, 200 k-points, spin-polarised): from 7.7 min (4 steps) to 13 min (5 steps) on 16 vCPUs (AMD EPYC), summing to 97 min."]}}